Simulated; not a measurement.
{"formula": "Cu2MgO3", "space_group": "Pmmn", "property": "infrared spectrum", "method": {"name": "PBEsol+U (U = 7 eV on Cu), from the harmonic vibrations at Γ and the Born charges", "program": "dft", "known_error": "In our tests of r²SCAN on 200 measured infrared and Raman lines of 41 crystals, half of the frequencies were within 1.6% and nine in ten within 7%, soft ones worst, but no intensity was compared with a measurement; none of those tests was in PBEsol+U."}, "notes": ["By symmetry, the optical modes are 6Ag + 2B1g + 4B2g + 6B3g, seen in Raman spectra alone; 5B1u + 5B2u + 3B3u, seen in infrared spectra alone; and 2Au, seen in neither.", "The magnetic order has less symmetry than the atoms, and the modes are averaged over its domains, so any splitting that it causes is left out.", "The lines are at their harmonic, transverse frequencies. Stability away from Γ wasn't calculated. Only some are described one by one, mostly the strongest. Intensities are areas, averaged over directions and for a mole of the formula as it's written. A relative one has the largest as 100, and is null where symmetry forbids the line. Brackets give the direction of the field that is absorbed. Only the main shares of the kinetic energy are given. A line with no motion named may still stretch bonds.", "The remaining notes are on the crystal's structure and ground state.", "r²SCAN can choose the wrong magnetic order, or give one to a crystal that really has none."], "caution": "The crystal's structure or ground state is in some doubt; see the notes after the results.", "values": {"infrared_active_lines": 13, "strongest_line_cm-1": 450, "its_intensity_km_per_mol": 1262, "total_intensity_km_per_mol": 3292, "highest_polar_longitudinal_frequency_cm-1": 603, "lines": [{"frequency_cm-1": 90, "symmetry": "Ag", "relative_intensity": null, "raman_active": true, "kinetic_energy": "Cu 77%"}, {"frequency_cm-1": 323, "symmetry": "B2u (∥ b)", "relative_intensity": 22, "raman_active": false, "kinetic_energy": "Mg 74%, O 21%", "motion": "stretches Mg–O"}, {"frequency_cm-1": 336, "symmetry": "B1u (∥ c)", "relative_intensity": 47, "raman_active": false, "kinetic_energy": "O 60%, Mg 38%", "motion": "stretches Mg–O"}, {"frequency_cm-1": 400, "symmetry": "B1u (∥ c)", "relative_intensity": 9, "raman_active": false, "kinetic_energy": "O 89%", "motion": "stretches Cu–O"}, {"frequency_cm-1": 450, "symmetry": "B3u (∥ a)", "relative_intensity": 100, "raman_active": false, "kinetic_energy": "O 81%", "motion": "stretches Cu–O"}, {"frequency_cm-1": 475, "symmetry": "B2u (∥ b)", "relative_intensity": 47, "raman_active": false, "kinetic_energy": "O 78%, Cu 22%", "motion": "stretches Cu–O"}, {"frequency_cm-1": 506, "symmetry": "B2u (∥ b)", "relative_intensity": 16, "raman_active": false, "kinetic_energy": "O 93%", "motion": "stretches Cu–O"}, {"frequency_cm-1": 569, "symmetry": "B3u (∥ a)", "relative_intensity": 9, "raman_active": false, "kinetic_energy": "O 73%, Mg 27%", "motion": "stretches Mg–O"}, {"frequency_cm-1": 572, "symmetry": "B1u (∥ c)", "relative_intensity": 5, "raman_active": false, "kinetic_energy": "O 82%, Cu 18%", "motion": "stretches Cu–O"}, {"frequency_cm-1": 574, "symmetry": "B2g", "relative_intensity": null, "raman_active": true, "kinetic_energy": "O 77%, Mg 23%", "motion": "stretches Mg–O"}], "all_absorbing_lines_cm-1": [91, 167, 218, 255, 292, 323, 336, 400, 450, 475, 506, 569, 572], "their_relative_intensities": [2, 4, 0, 0, 1, 22, 47, 9, 100, 47, 16, 9, 5]}, "structure": {"origin_choice": 2, "cell": {"a": 4.001, "b": 9.381, "c": 3.184}, "sites": [["Cu", "4e", 0.25, 0.5867, 0.1652], ["Mg", "2a", 0.25, 0.25, 0.3809], ["O", "2b", 0.25, 0.75, 0.5238], ["O", "4e", 0.25, 0.0969, 0.8892]], "relaxed_in": "r²SCAN", "starting_structure": "a measured one from the Crystallography Open Database"}, "ground_state": {"method": "r²SCAN", "program": "dft", "energy_above_hull_meV_per_atom": 35, "magnetic_order": "antiferromagnetic"}, "notes_on_the_results": {"notes": ["Perturbation theory here doesn't take r²SCAN with spin, so the crystal was relaxed again in PBEsol+U, with a U of 7 eV on Cu. These results are for that crystal, and the structure that is given is the one from which it began. The new cell is 0.8% smaller, and its gap on the k-mesh is 1.67 eV.", "The Born charges, as means over directions and each element's atoms, are 1.96 for Cu, 2.15 for Mg and −2.02 for O.", "The remaining notes are on the crystal's structure and ground state.", "Without a U, the gap in r²SCAN of a compound with moments on an open d shell can be several times too narrow."]}, "run_times": {"this_property": ["PBEsol+U single point, 4 runs (24 atoms, spin-polarised): from 9 s (24 k-points, light settings) to 35 s (40 k-points) on 4 vCPUs (AMD EPYC), summing to 76 s.", "PBEsol+U single point (24 atoms, 168 k-points, spin-polarised): 27 s on 16 vCPUs (AMD EPYC).", "PBEsol+U search for the lowest filling of the orbitals, 2 runs (24 atoms, 15 k-points, spin-polarised, light settings): 7 to 33 s each on 4 vCPUs (AMD EPYC).", "PBEsol+U relaxation (24 atoms, 40 k-points, spin-polarised, 7 steps): 44 s on 16 vCPUs (AMD EPYC).", "PBEsol+U single point with band energies, 3 runs (24 atoms, 168 k-points, spin-polarised): from 27 s (bands at 54 k-points) to 45 s (bands at 101 k-points) on 16 vCPUs (AMD EPYC), summing to 1.9 min.", "PBEsol+U DFPT Γ-point phonons, permittivity and Born charges with their ground state (24 atoms, 70 k-points, 288-point k-mesh for the field's response in a reduced basis, spin-polarised): 13 min on 32 vCPUs (AMD EPYC).", "Together these used 8.1 vCPU-hours."]}}